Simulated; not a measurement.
{"formula": "Mg30NiVO32", "space_group": "P4/mmm", "property": "orbital make-up of the electronic states", "method": {"name": "r²SCAN+U (U = 2.4 eV on Ni and 1 eV on V), with Löwdin's projections of the states", "program": "our DFT code", "known_error": "In our tests on eleven compounds of Cr to Ni, VASP's U, which acts on other orbitals than our DFT code's, gave the d states 1 to 9 points more of the valence edge, in one made the lowest empty state another band's, and moved the d states' centre up by up to 0.4 eV and the anion's p down by up to 0.6 in the five where those were compared, while another choice of orbitals often changes a share by 10 to 60% of itself."}, "notes": ["Our DFT code projects the states on free atoms' orbitals, made orthogonal by Löwdin's method, and our own script averages over energy, so counts and shares are approximate.", "A shell's centre is the mean energy of the middle 80% of its filled states, over all its element's atoms, and its marks are the means around their 10% and 90% points. Its count includes its share of the bonds, so a formally empty shell has one too.", "What a shell has below the lowest energy that is counted, as in the 2s bands of N, O and F, is left out, so its count can be short.", "Energies are from the valence-band top, and states are counted down to −12 eV. A shell may have gaps between its marks, so its centre is a mean and needn't be a level. Weight in a distant band can pull a mark far out, and the centre too.", "The U lowers the filled states of the shell that it acts on and raises the empty ones, so these figures depend on its size.", "The shares of the highest filled and the lowest empty state are means over any states that are degenerate with them. Those within 0.3 eV can differ, since a flatter band nearby can outweigh that state.", "The rest of the states lies in shells that aren't named, such as most elements' outer s, or in no orbital, as between the atoms. Most metals' empty p shells aren't projected on, so their neighbours' counts and shares take in part of that weight.", "The remaining notes are on the crystal's structure and ground state.", "In our tests on oxides, the gap in r²SCAN with a U missed measured ones by 0.5 eV on average, and was about as often too wide as too narrow.", "r²SCAN+U can choose the wrong magnetic order, or give one to a crystal that really has none."], "caution": "The crystal's structure or ground state is in some doubt; see the notes after the results.", "structure": {"cell": {"a": 8.417, "c": 8.418}, "sites": [["Mg", "1a", 0, 0, 0], ["Mg", "1b", 0, 0, 0.5], ["Mg", "2e", 0, 0.5, 0.5], ["Mg", "2f", 0, 0.5, 0], ["Mg", "4j", 0.2506, 0.2506, 0], ["Mg", "4k", 0.2497, 0.2497, 0.5], ["Mg", "8s", 0.2501, 0, 0.2499], ["Mg", "8t", 0.2501, 0.5, 0.2491], ["Ni", "1c", 0.5, 0.5, 0], ["V", "1d", 0.5, 0.5, 0.5], ["O", "2g", 0, 0, 0.2498], ["O", "2h", 0.5, 0.5, 0.2465], ["O", "4i", 0, 0.5, 0.2493], ["O", "4l", 0.25, 0, 0], ["O", "4m", 0.2496, 0, 0.5], ["O", "4n", 0.2485, 0.5, 0], ["O", "4o", 0.2455, 0.5, 0.5], ["O", "8r", 0.2504, 0.2504, 0.25]], "relaxed_in": "r²SCAN+U (U = 2.4 eV on Ni and 1 eV on V)", "starting_structure": "a calculated one from the Materials Project"}, "values": {"filled_shells": {"Ni 3d": {"electrons_per_atom": 8.2, "centre_eV": -5.05, "lower_mark_eV": -7.5, "upper_mark_eV": -3.1}, "V 3d": {"electrons_per_atom": 3.6, "centre_eV": -1.08, "lower_mark_eV": -5.9, "upper_mark_eV": 0.0}, "O 2p": {"electrons_per_atom": 5.5, "centre_eV": -4.87, "lower_mark_eV": -6.8, "upper_mark_eV": -3.5}}, "shares_within_0.3_eV_of_the_valence_band_top_percent": {"V 3d": 86, "O 2p": 13, "the rest": 2}, "shares_within_0.3_eV_of_the_conduction_band_bottom_percent": {"Ni 3d": 83, "O 2p": 12, "V 3d": 1, "the rest": 4}, "shares_of_the_highest_filled_state_percent": {"V 3d": 85, "O 2p": 13, "the rest": 1}, "shares_of_the_lowest_empty_state_percent": {"Ni 3d": 82, "O 2p": 9, "V 3d": 4, "the rest": 5}, "other_spins_edge_below_the_valence_band_top_eV": 3.02, "other_spins_edge_above_the_conduction_band_bottom_eV": 0.82, "top_and_bottom_have_opposite_spins": true}, "ground_state": {"method": "r²SCAN+U", "program": "our DFT code", "energy_above_hull_meV_per_atom": 16, "magnetic_order": "ferromagnetic", "kind_of_order_is_decided_in_this_method": false}, "notes_on_the_results": {"notes": ["The remaining notes are on the crystal's structure and ground state.", "The lowest calculated mixture of competing phases rests on the fitted energy of Ni, with which that metal's compounds are usually off by 0.1 eV for each of its atoms, and seldom by over 0.3. Alloys and other metal-rich compounds of Ni are left out in r²SCAN+U, and one of them might lower the mixture.", "The magnetic order is undecided, since the lowest states are too close to rank with confidence."]}, "run_times": {"this_property": ["Our DFT code, r²SCAN+U single point with density of states (64 atoms, 3×3×3 k-mesh, 7×7×7 k-mesh for the density of states, spin-polarised): 5.5 min on 16 vCPUs (Intel Xeon)."]}}